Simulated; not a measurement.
{"formula": "MnPS3", "space_group": "C2/m", "property": "relaxed structure and ground state", "method": {"name": "OFR2", "program": "VASP 6.6.1", "in_general": "The crystal is relaxed with density functional theory in VASP, a plane-wave PAW code, using OFR2, a meta-GGA functional that takes the density's Laplacian in place of the orbitals' kinetic energy, with spin. DFT starts from a learned potential's guess (PET-MAD or PET-OMat) where that lies near the starting structure, and from the starting structure too where the guess goes far. A few collinear magnetic orders are tried wherever a moment survives, and the relaxation keeps the starting symmetry unless such an order lowers it. All this is at 0 K, for perfectly ordered crystals, without zero-point energy, spin–orbit coupling, a Hubbard U or long-range dispersion forces. VASP gives the energies, forces and stresses, and our own optimiser moves the atoms and the cell, with the stress corrected for the finite cutoff. In our tests 14 of 17 magnets with up to four atoms gave a result, for 4 to 38 core-hours each, and most larger ones hadn't after three hours on 16 CPUs. Its stress missed its energy's slope by enough to move the volumes of elemental H, Mn and Fe by 4 to 5%, and its forces on Zr were noisy by up to 0.08 eV/Å. Two elements that it doesn't take here converged in it to energies that seem too low by over 0.1 eV per atom, and a compound could do the same.", "caveats": ["In our tests this functional took one or more elements, which it isn't run on, to energies that seem too low by over 0.1 eV per atom. A compound could do the same."]}, "structure": {"cell": {"a": 5.992, "b": 10.402, "c": 6.92, "beta": 106.74}, "sites": [["Mn", "4g", 0, 0.1673, 0], ["P", "4i", 0.4446, 0, 0.8341], ["S", "4i", 0.2511, 0, 0.2422], ["S", "8j", 0.2454, 0.3356, 0.2428]], "relaxed_in": "OFR2", "starting_structure": "a calculated one from the Materials Project", "before_relaxation": {"space_group": "C2/m", "cell": {"a": 6.076, "b": 10.515, "c": 7.053, "beta": 106.48}, "sites": [["Mn", "4g", 0, 0.1668, 0], ["P", "4i", 0.4462, 0, 0.8378], ["S", "4i", 0.2564, 0, 0.2391], ["S", "8j", 0.2405, 0.3387, 0.2391]]}}, "values": {"volume_Å3_per_atom": 20.65, "density_g_per_cm3": 2.93, "formation_energy_eV_per_atom": -0.49, "band_gap_eV": 1.38, "least_direct_gap_eV": 1.47, "magnetic_order": "antiferromagnetic", "net_spin_moment_μB_per_formula_unit": 0.0, "largest_atomic_spin_moment_μB": 4.2}, "notes_on_the_results": {"notes": ["Relaxed MnPS₃: space group C2/m, 10 atoms in the primitive cell, 20.65 Å³ per atom, 2.93 g/cm³", "Neighbours: Mn has 6 S (4 at 2.57 and 2 at 2.58 Å) [MnS₆ octahedron, angles 85 to 96°]. P has 3 S at 2.04 Å and 1 P at 2.20 Å. S1 has 1 P at 2.04 Å and 2 Mn at 2.58 Å. S2 has 1 P at 2.04 Å and 2 Mn at 2.57 Å. The shortest Mn–Mn distance is 3.46 Å.", "The strongest bonds, judged by their lengths, form layers, and the shortest contact between those is P–S at 3.92 Å.", "Formation energy: −0.490 eV per atom, from antiferromagnetic γ-Mn (space group I4/mmm, not its usual form), black P (space group Cmce; measured enthalpies usually start from red P or else from white P, which lies higher) and orthorhombic S₈ (space group Fddd).", "Magnetism: antiferromagnetic, with no net moment. Spins are opposed in all of the Mn–Mn pairs at 3.46 Å and in all at 3.48 Å. The spins form alternating (010) layers, 1.7 to 3.5 Å apart. The moments within atomic spheres, whose radii are about 0.4 of each atom's shortest bond and so grow with it, are Mn ±4.20 μB.", "This is the lowest state found from 18 collinear starts. On one structure close to the final one, rougher runs with fewer k-points give the states these energies in meV per Mn, by the share of Mn–Mn pairs that are opposed: this order (all at 3.46 Å, all at 3.48 Å and 5/7 at 6.92 Å), −90; none at 3.46 Å, all at 3.48 Å and all at 6.92 Å, −53; all at 3.46 Å, none at 3.48 Å and 2/7 at 6.92 Å, −48; none at 3.46 Å, none at 3.48 Å and 4/7 at 6.92 Å, −2.8; parallel, 0. With each relaxed and with the full k-points, this state lies 103 meV per Mn below parallel spins.", "Band gap (OFR2): 1.38 eV, indirect, from a point near k = (0.48, 0, −0.59) to a point near k = (0.65, 0, −0.38). The least direct gap is 1.47 eV, at a point near k = (0.39, 1, −0.34). Here k is in the reciprocal axes of the conventional cell."]}, "run_times": {"this_calculation": ["VASP, OFR2 single point, 5 runs (10 atoms, spin-polarised, light settings): from 3.6 min (48 k-points) to 5.8 min (60 k-points) on 4 vCPUs (AMD EPYC), summing to 24 min.", "VASP, OFR2 single point, 19 runs (spin-polarised): from 3.4 min (20 atoms, 24 k-points, light settings) to 9.5 min (20 atoms, 32 k-points, light settings) on 16 vCPUs, summing to 1.9 h.", "The learned potential PET-OMat, finite-difference Hessian to precondition DFT's relaxation, 7 runs (10 atoms): 8 to 12 s each on 4 vCPUs, summing to 73 s.", "VASP, OFR2 relaxation, 6 runs (10 atoms, spin-polarised): from 21 min (100 k-points, 3 steps) to 51 min (100 k-points, 4 steps) on 16 vCPUs, summing to 3.4 h.", "VASP, OFR2 relaxation, unfinished (10 atoms, 100 k-points, spin-polarised): 6.0 h on 16 vCPUs (AMD EPYC).", "VASP, OFR2 single point with band energies, 3 runs (10 atoms, 100 k-points, bands at 143 k-points, spin-polarised): 12 to 36 min each on 16 vCPUs (AMD EPYC), summing to 68 min.", "Together these used 200 vCPU-hours."]}}